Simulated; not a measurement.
{"formula": "Cs3Ge2Br3Cl4", "space_group": "Imm2", "property": "spin–orbit splittings at the band edges", "method": {"name": "r²SCAN with spin–orbit coupling", "program": "dft", "known_error": "In our tests on 11 semiconductors with no atom heavier than tellurium, r²SCAN's split-off energies were typically 5% under the measured ones (in Carrier and Wei, arXiv:cond-mat/0403409), while its gaps are usually too narrow, and its spin splittings have had only one test against measurement (Sakano et al., arXiv:1205.3005)."}, "notes": ["The bands, and so the gap, were made self-consistent with spin–orbit coupling, with no atom moved.", "Coordinates of k are in the reciprocal axes of the conventional cell.", "The remaining notes are on the crystal's structure and ground state.", "The gap of a halide in r²SCAN+rVV10 is typically 25 to 35% too narrow, by our tests."], "structure": {"cell": {"a": 5.465, "b": 28.032, "c": 5.35}, "sites": [["Cs", "2a", 0, 0, 0], ["Cs", "4d", 0, 0.184, 0.0038], ["Ge", "4d", 0, 0.3985, 0.0243], ["Br", "2b", 0, 0.5, -0.0006], ["Br", "4d", 0, 0.0974, 0.499], ["Cl", "4d", 0, 0.306, 0.0183], ["Cl", "4d", 0, 0.4005, 0.4664]], "relaxed_in": "r²SCAN+rVV10", "starting_structure": "a calculated one from the Alexandria database"}, "values": {"r²SCAN_gap_without_the_coupling_eV": 1.37, "r²SCAN_gap_with_the_coupling_eV": 1.35, "valence_top_at": "zone-boundary point k = (0.5, 0, 0.5)", "conduction_bottom_at": "zone-boundary point k = (0.5, 0, 0.5)", "valence_spin_splitting_meV": 1, "valence_spin_splitting_coefficient_α_eV_Å": 0.28, "conduction_spin_splitting_meV": 1, "conduction_spin_splitting_coefficient_α_eV_Å": 0.29}, "ground_state": {"method": "r²SCAN+rVV10", "program": "dft", "energy_above_hull_meV_per_atom": 18, "magnetic_order": "none"}, "notes_on_the_results": {"notes": ["Without the coupling, neither edge is a threefold level that lies clear of the other bands, so no split-off energy is given.", "Spins at the valence edge: the band's two branches lie within 1 meV of each other. Near the zone-boundary point k = (0.5, 0, 0.5) they part by 2αk, with a linear coefficient α of 0.28 eV Å along [1 0 0] and next to nothing across it. The spins keep mostly to one axis, along [0 1 0]. Their component along it makes up 100% of their squared length, with each direction of k weighted by its splitting squared. Rashba's pattern makes up 50% of the spins' squared length, with the same weights.", "Spins at the conduction edge: the band's two branches lie within 1 meV of each other. Near the zone-boundary point k = (0.5, 0, 0.5) they part by 2αk, with a linear coefficient α of 0.29 eV Å along [1 0 0] and next to nothing across it. The spins keep mostly to one axis, along [0 1 0]. Their component along it makes up 100% of their squared length, with each direction of k weighted by its splitting squared. Rashba's pattern makes up 50% of the spins' squared length, with the same weights."]}, "run_times": {"this_property": ["r²SCAN single point, 2 runs (12 atoms): 12 s (25 k-points) and 31 s (100 k-points) on 4 vCPUs (Intel Xeon).", "r²SCAN single point with band energies (12 atoms, 25 k-points, bands at 47 k-points): 7 s on 16 vCPUs (AMD EPYC).", "r²SCAN single point with band energies (12 atoms, 25 k-points, bands at 9 k-points): 8 s on 4 vCPUs (AMD EPYC).", "r²SCAN+SOC single point with band energies (12 atoms, 25 k-points, with a search for the band edges over many further k-points): 28 s on 16 vCPUs (AMD EPYC).", "Together these used 13 vCPU-minutes."]}}